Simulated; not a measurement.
{"formula": "SrYAgSeS2", "space_group": "Cmcm", "property": "Seebeck coefficient against doping and temperature", "of": {"carriers": "electrons"}, "method": {"name": "Boltzmann equation at a constant relaxation time, on r²SCAN's bands with spin–orbit coupling", "program": "The DFT code and BoltzTraP2 26.3.1", "known_error": "In our only tests with gaps over 1 eV in r²SCAN, on three oxides and TiCoSb, whose gaps reach 2.2 eV, it fell short of all 14 measured coefficients, typically by a third. Our checks add no k-points between the lines that a note describes, so a value can occasionally be off by several times what they show, above all where many bands cross near an edge, as in a supercell."}, "notes": ["Each mass is that of one parabolic band with as many electrons and the same conductivity or Seebeck coefficient.", "The values without an axis are for grains of all orientations side by side.", "While one sign of carrier conducts, the coefficient depends on how the relaxation time changes with energy, and not on its length. The second set of values has scattering in proportion to the density of states, which in doped crystals missed measurements by more, nearly always falling short, and sometimes had the wrong sign.", "The highest power factor is sought among the dopings of 10¹⁷ to 10²¹ per cm³ that give the coefficient the carriers' own sign, and leave the Fermi level within 0.5 eV of the gap.", "Doping only moves the Fermi level in the static crystal's bands, which is crude at 10²¹ per cm³. Phonon drag and polarons are left out, and whether the crystal can be so doped or so heated isn't calculated.", "The remaining notes are on the crystal's structure and ground state.", "r²SCAN puts Cu's and Ag's filled d levels too high, so such a compound's gap is typically 0.6 to 1.1 eV too narrow, and can close."], "values": {"net_doping_per_cm3": [1e+18, 1e+19, 1e+20, 1e+21], "seebeck_coefficient_microvolt_per_K": {"300 K": [-492, -297, -124, -35], "600 K": [-587, -390, -202, -67], "900 K": [-644, -446, -254, -96]}, "seebeck_coefficient_with_scattering_by_density_of_states_microvolt_per_K": {"300 K": [-445, -251, -86, -19], "600 K": [-532, -336, -151, -33], "900 K": [-584, -387, -196, -49]}, "seebeck_coefficient_by_axis_microvolt_per_K": {"a": {"300 K": [-494, -299, -126, -39], "600 K": [-592, -395, -207, -73], "900 K": [-651, -454, -261, -102]}, "b": {"300 K": [-498, -303, -127, -17], "600 K": [-584, -386, -195, -40], "900 K": [-628, -430, -234, -62]}, "c": {"300 K": [-482, -286, -114, -32], "600 K": [-572, -375, -188, -62], "900 K": [-631, -433, -242, -98]}}, "conductivity_over_relaxation_time_1e18_per_ohm_m_s": {"300 K": [0.034, 0.33, 3.3, 28], "600 K": [0.032, 0.32, 3.2, 28], "900 K": [0.031, 0.31, 3.0, 27]}, "conductivity_over_relaxation_time_by_axis_1e18_per_ohm_m_s": {"a": {"300 K": [0.063, 0.62, 6.2, 60], "600 K": [0.062, 0.62, 6.2, 59], "900 K": [0.061, 0.61, 6.1, 57]}, "b": {"300 K": [0.017, 0.17, 1.7, 12], "600 K": [0.016, 0.16, 1.6, 11], "900 K": [0.015, 0.15, 1.4, 10]}, "c": {"300 K": [0.021, 0.21, 1.9, 14], "600 K": [0.019, 0.19, 1.8, 13], "900 K": [0.017, 0.17, 1.6, 13]}}, "undoped_seebeck_coefficient_microvolt_per_K": {"900 K": -183}, "undoped_seebeck_coefficient_with_scattering_by_density_of_states_microvolt_per_K": {"900 K": -538}, "undoped_seebeck_coefficient_by_axis_microvolt_per_K": {"a": {"900 K": -378}, "b": {"900 K": -753}, "c": {"900 K": 414}}, "undoped_conductivity_over_relaxation_time_1e18_per_ohm_m_s": {"900 K": 4.8e-05}, "undoped_conductivity_over_relaxation_time_by_axis_1e18_per_ohm_m_s": {"a": {"900 K": 8.5e-05}, "b": {"900 K": 1.7e-05}, "c": {"900 K": 4.4e-05}}, "undoped_carriers_of_each_sign_per_cm3": {"900 K": 920000000000000.0}, "fermi_level_above_the_conduction_band_bottom_eV": {"300 K": [-0.08, -0.02, 0.07, 0.32], "600 K": [-0.22, -0.1, 0.04, 0.31], "900 K": [-0.38, -0.2, -0.01, 0.29]}, "conductivity_mass_in_electron_masses": {"300 K": [0.84, 0.84, 0.86, 0.99], "600 K": [0.87, 0.87, 0.89, 1.0], "900 K": [0.91, 0.92, 0.93, 1.1]}, "seebeck_mass_in_electron_masses": {"300 K": [0.99, 0.99, 1.0, 1.2], "600 K": [1.0, 1.0, 1.1, 1.1], "900 K": [1.1, 1.1, 1.1, 1.1]}, "highest_power_factor_over_relaxation_time_1e10_W_per_m_K2_s": {"300 K": 5.0, "600 K": 15, "900 K": 27}, "doping_at_that_power_factor_per_cm3": {"300 K": 1e+20, "600 K": 3e+20, "900 K": 5e+20}, "seebeck_coefficient_at_that_power_factor_microvolt_per_K": {"300 K": -126, "600 K": -122, "900 K": -136}, "gap_of_these_bands_eV": 1.9}, "structure": {"cell": {"a": 4.06, "b": 13.579, "c": 10.621}, "sites": [["Ag", "4c", 0, 0.4747, 0.25], ["Sr", "4c", 0, 0.765, 0.25], ["Y", "4a", 0, 0, 0], ["Se", "4c", 0, 0.0961, 0.25], ["S", "8f", 0, 0.3667, 0.0605]], "relaxed_in": "r²SCAN", "starting_structure": "a calculated one from the Open Quantum Materials Database"}, "ground_state": {"method": "r²SCAN", "program": "dft", "energy_above_hull_meV_per_atom": 70, "magnetic_order": "none"}, "notes_on_the_results": {"notes": ["The bands have a gap of 1.90 eV, against a gap of 1.95 eV without spin–orbit coupling.", "Within 0.3 eV of their bottom, the conduction bands have minima at the zone-boundary point k = (0, 1, 0) (one valley). Here k is in the reciprocal axes of the conventional cell. Valleys with a barrier of under 15 meV between them count as one. Where two bands cross, the interpolation can make the crossing look like a valley.", "The sums count the calculated bands' states within 1.2 eV of the band edges, with BoltzTraP2's limit on the Fermi function's argument (fd._FD_XMAX) set to 60. For the second set, our script finds the mean squared velocity at each energy in bins of 0.005 meV, on up to eight randomly shifted k-meshes.", "BoltzTraP2 interpolated the bands from 408 k-points that symmetry leaves distinct, and misses further points near the edges by about 1 meV. The crystal's lattice planes lie up to 10.6 Å apart, so each k-point near a band edge was put on a line of 12 across the zone, at right angles to those planes. As a check, the sums were repeated with lines of half as many, and with a Fourier series that is smoother from one line to the next, each time with other random shifts. That changes the given tables of Seebeck coefficients and conductivities by 3% or less, with a coefficient's size taken as at least 86 μV/K and at most 500.", "The undoped values hang on the gap, and the coefficient above all on the assumption that electrons and holes have the same relaxation time. At 900 K they hold only for a perfect crystal, since a real one's defects can outnumber so few carriers. At 300 and 600 K so few carriers cross the gap that they aren't given."]}, "run_times": {"this_property": ["r²SCAN+SOC single point with band energies, 3 runs (12 atoms, 48 k-points): from 25 s (bands at 34 k-points) to 59 s (bands at 84 k-points) on 16 vCPUs (Intel Xeon), summing to 2.4 min.", "r²SCAN+SOC single point with band energies (12 atoms, 48 k-points, bands at 229 k-points): 4.8 min on 16 vCPUs (Intel Xeon).", "BoltzTraP2, band interpolation and Boltzmann transport, 3 runs (12 atoms, 10 bands): from 17 s to 20 s (both of those: 408 irreducible k-points) on 4 vCPUs (AMD EPYC), summing to 56 s.", "BoltzTraP2, band interpolation and search for valleys (12 atoms, 10 bands, 185 irreducible k-points): 2 s on 4 vCPUs (AMD EPYC).", "Together these used 2.0 vCPU-hours."]}}